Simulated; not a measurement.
{"formula": "SrIrO3", "space_group": "R-3c", "property": "magnetic ordering temperature, exchange couplings and magnons", "method": {"name": "r²SCAN linear response, with a classical Monte Carlo", "program": "The DFT code and UppASD 6.0.2"}, "notes": ["These values belong to the calculated collinear order, which may well not be the real one, and another order would have others.", "The spins are turned slightly, with all the electrons free to relax, and the energy is mapped on E = −Σ J e·e over pairs of unit vectors, so a positive J favours parallel spins.", "The Curie–Weiss temperature is much rougher than an ordering temperature, and can have the wrong sign where couplings compete.", "A coupling's neighbours are the number of such pairs that an atom of its first site has, on average.", "The values leave out spin–orbit coupling.", "The remaining notes are on the crystal's structure and ground state.", "Without a U, r²SCAN can turn an insulating oxide or halide with moments into a metal.", "The magnetic orders were compared without spin–orbit coupling, which is strong on Ir, and can change which is lowest.", "r²SCAN can give a metal moments that are too large, or that the real one lacks, and can choose the wrong order."], "caution": "Some of these results are doubtful; see the notes after them.", "values": {"curie_temperature_K": 253, "mean_field_temperature_K": 414, "curie_weiss_temperature_K": 414, "model_keeps_the_order": true, "magnon_bandwidth_meV": 583, "mean_spins_with_what_they_induce_μB": {"Ir": 0.99}, "chief_couplings": [{"pair": "Ir–Ir", "distance_Å": 3.95, "neighbours": 6, "J_meV": 24.0}, {"pair": "Ir–Ir", "distance_Å": 5.49, "neighbours": 6, "J_meV": -4.0}, {"pair": "Ir–Ir", "distance_Å": 5.67, "neighbours": 6, "J_meV": -4.0}, {"pair": "Ir–Ir", "distance_Å": 6.91, "neighbours": 6, "J_meV": 1.3}, {"pair": "Ir–Ir", "distance_Å": 7.89, "neighbours": 6, "J_meV": 1.2}]}, "structure": {"cell": {"a": 5.671, "c": 13.229}, "sites": [["Sr", "6a", 0, 0, 0.25], ["Ir", "6b", 0, 0, 0], ["O", "18e", 0.4273, 0, 0.25]], "relaxed_in": "r²SCAN", "starting_structure": "a calculated one from the Alexandria database"}, "ground_state": {"method": "r²SCAN", "program": "dft", "energy_above_hull_meV_per_atom": 57, "magnetic_order": "ferromagnetic"}, "notes_on_the_results": {"notes": ["An oxide or a halide without a gap is often a false metal, whose couplings can be far from the real crystal's.", "In this calculation it is a metal. The moment on O (0.12 μB) counts as induced, and not as a spin. Induced moments are by Hirshfeld's partitioning.", "All of one atom's couplings add up to: Ir +107 meV. The model fades them out between 12 and 24 Å, and each sum is of the faded ones, though the chief couplings are given whole.", "In the model this order is stable against every small turn, so no spiral, canting or other order lies lower.", "Moments this small change their size as they turn, which the model leaves out, so the temperatures may be wrong by a factor of two or more. Couplings that oppose this order cancel 37% of those that favour it. The Monte Carlo's figure is sensitive to errors in that share.", "The magnons are from linear spin-wave theory without anisotropy, and the stiffness D of ħω = Dq² is 301 meV Å². That is an exchange stiffness A of 1.9 pJ/m. But the long waves depend too much on distant couplings for that to be given as a value. The higher magnons would be broadened by the electrons' spin flips. The model holds these small moments at a fixed size, so its magnons may be far off.", "The response is on a k-mesh of 405 points, with a smearing of 0.1 eV.", "A metal's distant couplings converge slowly. In our test on 142 metals of up to 16 atoms, by the force theorem, a k-mesh 1.5 times as fine, with the couplings faded out by 36 Å, changed the mean-field temperature by a median 1%. It changed those stiffnesses and magnon speeds that we would give as values by a median 3%, and one in ten by over 14%, and it reversed the order's stability against small turns in 9 of the metals.", "The remaining notes are on the crystal's structure and ground state.", "The crystal's relaxation began in space group I4/mcm with 10 atoms in the primitive cell, and didn't keep that symmetry.", "The crystal lies 57 meV per atom above another structure of this formula, one built by analogy with a form of CaIrO₃, in space group Cmcm.", "Another structure of this formula, one from the Materials Project in space group C2/c, lies 21 meV per atom below the crystal."]}, "run_times": {"this_property": ["r²SCAN single point (20 atoms, 64 k-points, spin-polarised, light settings): 6 s on 16 vCPUs (Intel Xeon).", "r²SCAN single point with exchange couplings (20 atoms, 405 k-points, spin-polarised): 17 min on 16 vCPUs (Intel Xeon).", "UppASD, classical Heisenberg Monte Carlo temperature scan with the model's ground state and spin waves (4 spins and 1,872 couplings per cell, supercells of some thousands of spins): 10 min on 2 vCPUs (AMD EPYC).", "Together these used 4.8 vCPU-hours."]}}